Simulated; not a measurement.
{"material": "amorphous Mg₅₀Si₅₀ oxynitride with 20% N", "family": "silicate glasses and oxynitrides", "design": {"base": "Si", "second": "Mg", "second_percent": 50, "third": null, "third_percent": 0, "fourth": null, "fourth_percent": 0, "nitrogen": 20}, "nominal_atomic_percent": {"Mg": 21.15, "N": 11.54, "O": 46.15, "Si": 21.15}, "method": "The learned potential PET-MAD-S 1.6 cooled 6 melts of about 104 atoms (starting temperature 3600 to 4200 K) at 79 to 93 K/ps, with its pressure corrected to DFT's, to 45% of their starting temperature, and then to 300 K in a few ps. r²SCAN+rVV10 then relaxed each glass's atoms and volume at 0 K. Springs kept the hot anions from pairing. So fast a quench leaves more disorder than a real glass has, and the composition may really crystallise or unmix. VASP then calculated the cells in r²SCAN+rVV10 at one k-point, without spin. A cell counts as relaxed if no force is over 0.15 eV/Å. A learned potential proposes how the ions follow a strain or a field, and directions in which it slides are pinned. That can leave one cell's modulus a fifth too high. The moduli are Voigt's averages, an upper bound. Neighbours are counted within 1.32 times the cation's usual distance to its three nearest anions, and their means are over the cations. The mean bond length averages each kind of bond's median. The formation energy is from the elements' crystals and molecules, whose runs had their own cutoff and k-meshes, with no correction. The electrons' responses are plain r²SCAN's. The spectrum is of independent electrons on a finer mesh, with the empty bands raised by HSE06's shift. Tauc's line is fitted where α is 30,000 to 200,000 per cm, and no gap is given where it ends well below the cells' lowest transitions. The index is at 633 nm, from ε∞ in a finite field, with that spectrum's dispersion.", "check_against_measurements": {"summary": "Against measurements on dense films and bulk glasses of oxides and oxynitrides, this method's mean error, and its root-mean-square error in a change, were: density 1% low and 5% (45 cases); Young's modulus 18% low and 21% (29 cases); index 1% high and 3% (34 cases); dielectric constant κ 3% low and 37% (76 cases); Tauc gap 13% low and 23% (31 cases, and 1 with no value). Over amorphous materials of all sorts, they were 1% high and 2% for 50 bond lengths, and 1% high and 13% for 53 coordination numbers. No formation energy or thermal conductivity was compared.", "properties": {"density": {"bar": "met", "least_change_taken_as_resolved": "12%"}, "Young's modulus": {"bar": "missed, with an error in a change of 21% (23% among films), against a bar of 11% and 64% for predicting no change", "least_change_taken_as_resolved": "26%"}, "refractive index": {"bar": "missed, with an error in a change of 4.1% among films, against a bar of 3.5% and 19% for predicting no change", "least_change_taken_as_resolved": "7%"}, "dielectric constant κ": {"bar": "missed, with an error in a change of 37% (45% among films), against a bar of 15% and 90% for predicting no change", "least_change_taken_as_resolved": "45%"}, "Tauc gap": {"bar": "missed, with an error in a change of 23%, against a bar of 9% and 39% for predicting no change", "least_change_taken_as_resolved": "26%"}, "mean bond length": {"bar": "missed, with an error in a change of 2.7% among films, against a bar of 2% and 22% for predicting no change", "least_change_taken_as_resolved": "4%"}, "mean coordination number": {"bar": "missed, with an error in a change of 13% (15% among films), against a bar of 10% and 69% for predicting no change", "least_change_taken_as_resolved": "17%"}}}, "density_g_per_cm3": {"mean": 2.844, "standard_error": 0.027, "cells": 6}, "youngs_modulus_gpa": {"mean": 123.633, "standard_error": 3.629, "cells": 6}, "refractive_index": {"mean": 1.69, "standard_error": 0.008, "cells": 4}, "static_dielectric_constant": {"mean": 8.159, "standard_error": 0.303, "cells": 4}, "tauc_gap_ev": {"mean": 5.177, "standard_error": 0.074, "cells": 4}, "mean_coordination": {"mean": 4.409, "standard_error": 0.024, "cells": 6}, "mean_bond_length_angstrom": {"mean": 1.876, "standard_error": 0.003, "cells": 6}, "formation_energy_ev_per_atom": {"mean": -2.582, "standard_error": 0.003, "cells": 6}, "reuss_lower_bound_on_youngs_modulus_gpa": 113.43, "neighbours": {"Mg": {"N": {"number": 0.871, "median_distance_angstrom": 2.144}, "O": {"number": 3.939, "median_distance_angstrom": 2.033}}, "N": {"Mg": {"number": 1.597, "median_distance_angstrom": 2.144}, "Si": {"number": 2.111, "median_distance_angstrom": 1.714}}, "O": {"Mg": {"number": 1.806, "median_distance_angstrom": 2.033}, "Si": {"number": 1.309, "median_distance_angstrom": 1.643}}, "Si": {"N": {"number": 1.152, "median_distance_angstrom": 1.714}, "O": {"number": 2.856, "median_distance_angstrom": 1.643}}}, "spectrum": {"note": "Near and below the gap it includes the defect states that so fast a quench leaves.", "photon_energy_ev": [4.2, 4.7, 5.2, 5.7, 6.2, 6.7, 7.2, 7.7, 8.2], "epsilon_2": [0.005, 0.012, 0.036, 0.135, 0.225, 0.416, 0.677, 0.968, 1.35]}, "notes_on_the_results": {"remarks": ["HSE06's highest filled and lowest empty levels at Γ, which may be a defect's, lie 4.41, 4.19, 4.11, 4.43 eV apart in the cells. It puts the six levels on each side of the gap 0.96 eV further apart, on average, than r²SCAN does.", "Tauc's line is fitted to the cells' mean r²SCAN spectrum of independent electrons, raised by that much, where α is 30,000 to 200,000 cm⁻¹. α first reaches 10,000 cm⁻¹ at 5.45 eV and 100,000 cm⁻¹ at 7.00 eV.", "The cells' own indices are 1.679, 1.696, 1.676, 1.708, and those cells' mean density is 2.871 g/cm³."]}, "run_times": ["melt and quench on the learned potential PET-MAD-S 1.6 (with VASP's single points, to correct its pressure), 6 runs (104 atoms): 4,289 to 4,578 s each on 4 vCPUs (Intel Xeon).", "r²SCAN+rVV10 relaxation in VASP, 6 runs (104 atoms): 261 to 435 s each on 16 vCPUs (AMD EPYC, Intel Xeon).", "r²SCAN response to a field in VASP, 4 runs (104 atoms): 686 to 1,147 s each on 16 vCPUs (AMD EPYC).", "r²SCAN+rVV10 force constants in VASP, 4 runs (104 atoms): 374 to 498 s each on 16 vCPUs (AMD EPYC, Intel Xeon).", "r²SCAN+rVV10 elastic constants in VASP, 6 runs (104 atoms): 556 to 971 s each on 16 vCPUs (AMD EPYC).", "HSE06 levels in VASP, 4 runs (104 atoms): 77 to 151 s each on 16 vCPUs (AMD EPYC, Intel Xeon).", "r²SCAN optical spectrum in VASP, 4 runs (104 atoms): 385 to 596 s each on 16 vCPUs (AMD EPYC, Intel Xeon)."]}